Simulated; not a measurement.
{"formula": "Ca4Ir2Zn3", "space_group": "C2/m", "property": "optical response and colour of a metal", "method": {"name": "r²SCAN", "program": "dft", "known_error": "In our tests on 21 metals, its reflectance near 633 nm missed the measured one by 4 percentage points in the median, but by 19 to 28 in copper, TiN and AuAl₂, and in an earlier test by 38 in VN."}, "notes": ["The spectrum is that of independent particles, without local fields or spin–orbit coupling. The free electrons' damping isn't calculated, but taken as 0.1 eV. The transitions between bands are smeared by 0.1 eV, and their lifetimes, which would smooth peaks and dips, are left out.", "A reflectance is a flat surface's at normal incidence, and the colour is that of its mirror reflection in daylight. They and ε are means over polarisations. The film is free-standing and has that mean ε, and the sunlight is AM1.5G. The sphere is far smaller than the wavelength, and a value for a range is a mean over photon energy.", "The lowest plasmon is taken as the first energy at which ε₁ rises through zero with an ε₂ under 2, or under 5 if that zero is sharp. The strongest peak of energy loss can lie far higher. Over 8 eV ε₁ often grazes zero, so the plasmon can be many eV wide, and another zero could have counted. Its energy hasn't been tested against measurement."], "values": {"unscreened_plasma_energy_of_free_electrons_eV": 3.28, "least_unscreened_plasma_energy_over_polarisations_eV": 2.58, "polarisation_of_plasmon_and_onset": "in the direction in which the crystal conducts best", "lowest_plasmon_eV": 8.4, "interband_onset_eV": null, "reflectance_percent": {"450 nm": 43, "550 nm": 50, "633 nm": 51, "650 nm": 52}, "permittivity_at_633_nm": {"ε1": -3.2, "ε2": 12}, "interband_ε2": {"0.5 eV": 55, "0.75 eV": 45, "1 eV": 32, "1.25 eV": 21, "1.5 eV": 19, "2 eV": 12, "3 eV": 7.9, "5 eV": 4.3}, "plasmonic_quality_−ε1/ε2_at_633_nm": 0.28, "colour_CIELAB": {"L*": 76, "a*": 0, "b*": 7, "C*": 7}, "sunlight_absorbed_by_an_opaque_piece_percent": 43, "daylight_through_a_10_nm_film_percent": 40, "width_of_hyperbolic_range_eV": 0.0, "absorption_of_a_small_sphere_in_water_um2_per_um3": {"400 to 700 nm": 25, "700 to 1350 nm": 6.6}, "mean_interband_ε2_from_800_to_2500_nm": 33}, "structure": {"cell": {"a": 15.587, "b": 4.061, "c": 7.002, "beta": 108.92}, "sites": [["Ca", "4i", 0.2288, 0, 0.1786], ["Ca", "4i", 0.4258, 0, 0.6354], ["Ir", "4i", 0.4054, 0, 0.0546], ["Zn", "2a", 0, 0, 0], ["Zn", "4i", 0.0978, 0, 0.7358]], "relaxed_in": "r²SCAN", "starting_structure": "a calculated one from the Alexandria database"}, "ground_state": {"method": "r²SCAN", "program": "dft", "energy_above_hull_meV_per_atom": 50, "magnetic_order": "none"}, "notes_on_the_results": {"notes": ["The free electrons' plasma energy is 3.28 eV (3.9 along b, 3.2 nearly perpendicular to the ab plane and 2.6 at 8° from a). The plasmon is given for light polarised in the direction in which the crystal conducts best. With the transitions between bands, the lowest plasmon lies at 8.40 eV, where that polarisation's ε₁ rises through zero and ε₂, with the free electrons' part, is 1.7.", "For light polarised in the direction in which the crystal conducts best, the ε₂ of the transitions between bands is already over 1 at 0.3 eV, the lowest energy that is looked at, so no onset is given. A clear window, in which it stays under 1 just above the plasmon, is looked for only where the plasmon lies under 5 eV.", "At 633 nm, by axis, ε is −8.8 + 14i along b, −2.4 + 8.3i at 12° from c and 1.4 + 13i at 31° from a. Depending on the polarisation, the reflectance runs from 45 to 63%, a contrast of 19 points by the unrounded values.", "The absorption of a small sphere of it in water has no strong, clear peak between 0.5 and 5 eV, but rises to 100 μm² per μm³ by 5 eV. The sphere's plasmon needs ε₁ near −3.5 and a small ε₂.", "From 2.30 eV to 4.44 eV, ε₁ is negative for one polarisation and positive for another, and that is the widest of several such stretches. But to count as hyperbolic it has to be larger in size than ε₂ in both, and no such range is 0.05 eV wide. Within that stretch it comes nearest at 3.12 eV, where ε is −3.4 + 6.9i along b and 3.3 + 7.3i at 43° from c."]}, "run_times": {"this_property": ["r²SCAN single point with independent-particle optics (9 atoms, 288 k-points, 146 bands, k·p interpolation between the k-points): 2.9 min on 4 vCPUs (AMD EPYC)."]}}